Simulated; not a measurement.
{"formula": "HfO2", "space_group": "Pnma", "property": "point defect", "of": {"defect": "Al on Hf's site"}, "method": {"name": "HSE06 supercell at one k-point, with the atoms held where r²SCAN left them after a search in PBEsol, and corrected for its size", "program": "VASP 6.6.1, with our DFT code for the band gap and the permittivities, and pydefect 0.10.1 for the correction"}, "notes": ["Charges from +1 to −1 were calculated, in a supercell of 96 atoms whose images lie 10.8 Å apart. There, at one mean-value k-point, away from Γ, VASP relaxed ten defect structures with PBEsol, and then, with r²SCAN, the best at each charge that the defect held. A relaxation stops, often at its first step in the second functional, once it is predicted to gain under 4 meV more in the first or 8 meV in the second, and that gain is counted. One that runs out of steps may have up to 50 meV left. The size correction (after Kumagai and Oba) uses a static permittivity of 25 to 27 by axis.", "This Al has no valence electron left to give once the defect's charge is −1, so at +1 the further holes are on the host's atoms. Only the nearest neighbours are listed, so longer bonds may be left out.", "The remaining notes are on the crystal's structure and ground state.", "The gap in r²SCAN is typically 20 to 30% too narrow, by our tests."], "caution": "Some of these results are doubtful; see the notes after them.", "values": {"host_band_gap_eV": 4.98, "stable_charges": [1, -1], "transition_levels": [{"charges": "+1/-1", "above_valence_band_eV": 1.58, "below_conduction_band_eV": 3.4}]}, "structure": {"cell": {"a": 5.541, "b": 3.317, "c": 6.468}, "sites": [["Hf", "4c", 0.2479, 0.25, 0.109], ["O", "4c", 0.3602, 0.25, 0.4244], ["O", "4c", 0.4775, 0.25, 0.8404]], "relaxed_in": "r²SCAN", "starting_structure": "a calculated one from the Materials Project"}, "ground_state": {"method": "r²SCAN", "program": "our DFT code", "energy_above_hull_meV_per_atom": 116, "magnetic_order": "none"}, "notes_on_the_results": {"notes": ["VASP then ran HSE06 on four of the defect's structures and on the perfect cell, with the atoms held. Those are the states that were stable in r²SCAN or might become so, and the hybrid hasn't tested any other charge. The valence-band top is the perfect cell's highest level, moved by r²SCAN's step from its k-point to the true top, and the gap of 5.0 eV is HSE06's by our DFT code. These values leave out spin–orbit coupling, which narrows the ground state's gap by 0.05 eV.", "As the Fermi level rises through the gap, the defect's charge goes from +1 to −1. (+1/−1) lies 1.58 eV above the valence-band top and 3.40 eV below the conduction-band bottom. It takes more than one electron at once (negative U), and there the charge 0 lies 0.46 eV higher.", "Counting from the valence-band top, the study from r²SCAN's energies, in the same gap, has (+1/−1) at 1.44 eV.", "At a charge of −1, it has 5 O at 1.89 to 2.09 Å, where Hf had 9 O at 2.13 to 2.56 Å (of which 4 O are now 2.65 to 2.86 Å away), and lies 0.3 Å off the site. At a charge of +1, it has 5 O at 1.82 to 1.91 Å, where Hf had 9 O at 2.13 to 2.56 Å (of which 4 O are now 2.64 to 3.05 Å away), and lies 0.7 Å off the site, and one O atom has moved 1.3 Å towards the defect's site, and two O have formed a bond of 1.51 Å.", "At a charge of +1, HSE06 leaves a force of 1.2 eV/Å, net of any in the perfect cell, on an atom, so that state might gain up to some tenths of an eV by relaxing.", "HSE06 often makes so wide a gap too narrow, by a few tenths of an eV or, in the widest, by over 2 eV, so levels may lie further from one edge or both than is given, and one just inside the true gap may be missed.", "The remaining notes are on the crystal's structure and ground state.", "The crystal lies 116 meV per atom above another structure of this formula, a measured one (COD 1528988) in space group P2_1/c."], "on_the_method": {"known_error": "Only two deep acceptors' levels were checked, which were 0.06 and 0.13 eV deeper than measured."}}, "run_times": {"this_property": ["Our DFT code, r²SCAN single point (12 atoms, 72 k-points): 4 s on 4 vCPUs (Intel Xeon 6975P-C).", "Our DFT code, HSE06 single point (12 atoms, 54 k-points): 21 s on 16 vCPUs (AMD EPYC).", "Our DFT code, r²SCAN single point with band energies (12 atoms, 250 k-points, bands at 4 k-points): 8 s on 4 vCPUs (AMD EPYC 9R45).", "Our DFT code, r²SCAN DFPT Γ-point phonons, permittivity and Born charges with their ground state (12 atoms, 72 k-points, further k-points of its own for the field's response): 21 s on 16 vCPUs (AMD EPYC).", "pydefect, finite-size charge corrections, 19 runs: 2 to 3 s each on 4 vCPUs, summing to 47 s.", "Its runs, timed or not, include those on the perfect crystal, and the semilocal search for the defect's structures."]}}